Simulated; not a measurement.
{"formula": "Lu2Hf2O7", "space_group": "C2/m", "property": "electronic permittivity and Born charges", "method": {"name": "HSE06 perturbation theory, with the ions held, on the structure from r²SCAN", "program": "dft", "known_error": "In our tests of HSE06 on 19 crystals without moments, the electronic permittivity was typically 2% from the measured one, and at worst 35% too low."}, "notes": ["The indices and the reflectance, at normal incidence, hold well below the gap and above the vibrations, and the polarisability is by Clausius and Mossotti's relation. A single permittivity is a mean over directions, and the single index and the reflectance follow from the mean electronic permittivity. The principal indices are listed lowest first, and the birefringence is their spread.", "Tensors have x along a and y in the plane of a and b, and a Born tensor is that of the atom at its site's listed position, with a row for each direction of the field. An element's sites are numbered in the structure's order.", "The structure's stability wasn't tested in HSE06.", "The values leave out spin–orbit coupling.", "The remaining notes are on the crystal's structure and ground state.", "The gap in r²SCAN is typically 20 to 30% too narrow, by our tests.", "With spin–orbit coupling a gap in r²SCAN is usually too narrow, so it needn't be nearer the real one than the gap without."], "caution": "The crystal's structure or ground state is in some doubt; see the notes after the results.", "values": {"electronic_permittivity": 3.29, "refractive_index": 1.81, "principal_refractive_indices": [1.791, 1.798, 1.85], "birefringence": 0.06, "reflectance_below_the_gap": 0.084, "electronic_polarisability_Å3_per_formula_unit": 17.7, "electronic_permittivity_tensor": [[3.42, 0, -0.04], [0, 3.23, 0], [-0.04, 0, 3.21]], "born_charges_e": [{"site": "Lu", "mean": 3.64, "tensor": [[3.83, 0, 0.03], [0, 3.59, 0], [0.08, 0, 3.49]]}, {"site": "Hf", "mean": 4.39, "tensor": [[5.08, 0, -0.33], [0, 3.97, 0], [-0.38, 0, 4.12]]}, {"site": "O1", "mean": -2.46, "tensor": [[-4.85, 0, 1.14], [0, -1.07, 0], [1.33, 0, -1.47]]}, {"site": "O2", "mean": -2.34, "tensor": [[-2.24, 0, -0.49], [0, -1.85, 0], [-0.39, 0, -2.93]]}, {"site": "O3", "mean": -2.23, "tensor": [[-2.12, 0.32, 0.11], [0.4, -2.59, 1.18], [0.01, 1.16, -1.97]]}]}, "structure": {"cell": {"a": 6.805, "b": 9.298, "c": 5.509, "beta": 100.06}, "sites": [["Lu", "4g", 0, 0.31, 0], ["Hf", "4i", 0.2572, 0, 0.3985], ["O", "2c", 0, 0, 0.5], ["O", "4i", 0.4415, 0, 0.733], ["O", "8j", 0.2315, 0.1759, 0.1989]], "relaxed_in": "r²SCAN", "starting_structure": "a calculated one from the Alexandria database"}, "ground_state": {"method": "r²SCAN", "program": "dft", "energy_above_hull_meV_per_atom": 129, "magnetic_order": "none"}, "notes_on_the_results": {"notes": ["The remaining notes are on the crystal's structure and ground state.", "Another structure of this formula, one built by analogy in space group Fd-3m, lies 42 meV per atom below the crystal."]}, "run_times": {"this_property": ["HSE06 single point (11 atoms, 16 k-points): 16 s on 16 vCPUs (AMD EPYC).", "HSE06 DFPT permittivity and Born charges with their ground state (11 atoms, 16 k-points): 3.4 min on 16 vCPUs (AMD EPYC).", "Together these used 59 vCPU-minutes."]}}